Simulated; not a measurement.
{"material": "amorphous Ge₁₅Te₈₅", "family": "infrared chalcogenide glasses", "design": {"base": "Te", "second": "Ge", "second_percent": 15, "third": null, "third_percent": 0, "fourth": null, "fourth_percent": 0}, "nominal_atomic_percent": {"Ge": 15.0, "Te": 85.0}, "method": "One cell of this glass, which learned potentials quenched from the melt and DFT then relaxed. One cell's values scatter about the glass's. The melts were cooled under a load, which was chosen to bring six trial glasses near their measured densities. So fast a quench leaves more disorder than a real glass has, and the composition may really crystallise or unmix. The cells were relaxed in r²SCAN+rVV10 at one k-point, without spin, first by VASP and then more tightly by our DFT code, which moved this cell's atoms by up to 0.65 Å. The density, the neighbours, the spectrum and HSE06's levels are our DFT code's, of the cells as it left them. The moduli, the formation energy and any dielectric constant are VASP's, of the cells as VASP had left them. A cell counts as relaxed if no force is over 0.15 eV/Å. A learned potential proposes how the ions follow a strain or a field, and directions in which it slides are pinned. That can leave one cell's modulus a fifth too high. The moduli are Voigt's averages, an upper bound. Neighbours are counted within 0.4 Å of the sum of their covalent radii but not across four-membered rings, and their means are over the atoms. The mean bond length averages each kind of bond's median. The formation energy is from the elements' crystals and molecules, whose runs had their own cutoff and k-meshes, with no correction. The electrons' responses are plain r²SCAN's. The spectrum is our DFT code's, of independent electrons on a 2×2×2 mesh, with the empty bands raised by HSE06's shift. Tauc's line is fitted where α is 100,000 to 400,000 per cm. The index is at 1550 nm, from that spectrum alone. The index leaves out the defects' absorption, below the Tauc gap or under 0.25 eV in r²SCAN. A nearly gapless cell's index can be a fifth from the others'. In plain r²SCAN this cell's gap is 0.35 eV at Γ, but 0.22 eV on the spectrum's mesh, so a gap at Γ overstates its band gap.", "check_against_measurements": {"summary": "Against measurements on chalcogenide films and glasses, this method's mean error, and its root-mean-square error in a change, were: density 3% low and 4% (32 cases, and 1 with no value); Young's modulus 14% low and 20% (32 cases); index 7% high and 11% (18 cases); dielectric constant κ 4% high and 24% (8 cases, and 2 with no value); Tauc gap 22% low and 29% (27 cases). Over amorphous materials of all sorts, they were 1% high and 2% for 50 bond lengths, and 1% high and 13% for 53 coordination numbers. Between like materials the Tauc gap did no better than predicting no change. There were too few cases to judge dielectric constant κ. No formation energy or thermal conductivity was compared. The check didn't have our DFT code's relaxation, spectra and levels, so the errors with those are untested.", "properties": {"density": {"bar": "met", "least_change_taken_as_resolved": "10%"}, "Young's modulus": {"bar": "missed, with an error in a change of 20%, against a bar of 13% and 44% for predicting no change", "least_change_taken_as_resolved": "22%"}, "refractive index": {"bar": "missed, with an error in a change of 11%, against a bar of 3.5% and 22% for predicting no change", "least_change_taken_as_resolved": "13%"}, "mean bond length": {"bar": "missed, with an error in a change of 2.7% among films, against a bar of 2% and 22% for predicting no change", "least_change_taken_as_resolved": "4%"}, "mean coordination number": {"bar": "missed, with an error in a change of 13% (15% among films), against a bar of 10% and 69% for predicting no change", "least_change_taken_as_resolved": "17%"}}, "failed": {"Tauc gap, between like materials": "an error in a change of 29%, against a bar of 9% and 24% for predicting no change"}}, "atoms_in_the_cell": {"Ge": 15, "Te": 85}, "density_g_per_cm3": 5.501, "youngs_modulus_gpa": null, "mean_coordination": 2.44, "mean_bond_length_angstrom": 2.737, "formation_energy_ev_per_atom": 0.094, "refractive_index": 4.636, "tauc_gap_ev": 0.653, "bulk_modulus_gpa": null, "shear_modulus_gpa": null, "hse06_gap_between_levels_at_gamma_ev": 0.512, "failures": ["It gave no response to a field. The electrons didn't reach self-consistency."], "structure_from_the_learned_potential": {"cubic_cell_side_angstrom": 15.157, "positions_angstrom": {"Ge": [[11.373, 11.099, 2.605], [6.477, 8.127, 0.082], [8.519, 5.678, 7.242], [5.409, 9.106, 11.364], [12.198, 5.998, 7.582], [1.569, 6.201, 7.716], [10.517, 5.081, 11.287], [10.868, 6.994, 4.555], [0.772, 3.089, 0.044], [1.114, 14.851, 13.205], [7.291, 3.488, 10.079], [12.59, 4.786, 14.15], [0.53, 9.993, 7.829], [4.144, 8.895, 8.063], [6.417, 11.53, 13.334]], "Te": [[6.193, 3.73, 1.778], [7.084, 4.735, 13.891], [3.738, 2.065, 7.706], [9.279, 4.637, 4.655], [6.902, 7.466, 5.77], [7.269, 13.386, 11.733], [14.077, 11.603, 11.252], [11.6, 12.953, 7.463], [15.038, 12.605, 13.678], [3.709, 9.867, 5.687], [6.274, 10.024, 9.067], [4.627, 6.504, 14.295], [8.409, 1.256, 1.835], [9.555, 12.582, 3.715], [13.283, 5.766, 5.284], [4.377, 6.715, 11.212], [9.007, 1.512, 10.428], [0.706, 12.535, 7.304], [14.051, 9.08, 14.856], [6.957, 0.197, 4.056], [11.075, 3.846, 8.569], [11.708, 0.858, 3.693], [1.162, 0.752, 7.312], [10.647, 2.658, 5.999], [4.624, 6.291, 8.154], [14.383, 13.069, 4.084], [9.686, 10.675, 5.815], [10.775, 12.298, 14.319], [2.124, 9.186, 9.736], [2.439, 3.652, 13.278], [2.365, 12.541, 1.127], [14.074, 6.866, 9.151], [11.603, 7.062, 1.851], [10.753, 14.589, 1.397], [12.496, 0.217, 8.422], [12.236, 9.754, 4.68], [1.044, 8.375, 5.877], [1.652, 4.756, 5.333], [9.466, 3.222, 12.987], [13.238, 9.63, 8.585], [3.13, 12.873, 8.614], [0.551, 5.268, 11.932], [11.327, 6.828, 13.151], [14.896, 9.058, 12.098], [13.554, 3.549, 12.044], [6.927, 12.121, 0.65], [5.546, 2.724, 4.384], [13.956, 8.36, 2.66], [11.091, 3.208, 0.428], [13.108, 2.989, 2.485], [8.243, 6.623, 1.373], [8.098, 0.434, 7.914], [4.442, 13.651, 2.652], [7.184, 0.496, 14.642], [7.633, 9.138, 12.97], [8.439, 8.43, 3.632], [8.1, 5.962, 10.396], [2.2, 8.2, 2.294], [0.764, 0.533, 3.072], [1.67, 8.768, 14.75], [3.605, 14.532, 13.806], [5.405, 10.007, 1.556], [9.043, 12.997, 8.583], [6.223, 11.36, 5.918], [10.598, 9.687, 0.523], [14.63, 2.807, 6.459], [13.212, 12.689, 1.573], [5.383, 2.979, 11.789], [0.833, 0.456, 10.747], [4.314, 5.634, 5.062], [5.109, 13.715, 6.879], [1.237, 11.102, 3.242], [13.233, 14.94, 11.038], [10.317, 7.774, 7.468], [9.948, 12.581, 11.61], [4.338, 6.241, 2.16], [0.092, 3.964, 8.981], [14.578, 5.255, 0.641], [6.655, 3.207, 7.59], [2.27, 2.834, 2.163], [4.577, 1.717, 0.383], [14.592, 0.885, 14.825], [4.168, 0.908, 10.228], [2.829, 14.83, 4.662], [3.997, 10.906, 12.667]]}}, "structure_relaxed_by_dft": {"cubic_cell_side_angstrom": 15.33, "positions_angstrom": {"Ge": [[11.715, 11.124, 3.005], [6.175, 8.014, 0.344], [8.658, 5.367, 7.303], [5.308, 8.965, 11.634], [12.26, 6.102, 8.045], [1.377, 6.45, 7.75], [10.204, 5.192, 11.354], [10.935, 6.983, 4.804], [0.694, 3.51, 15.172], [0.828, 15.296, 13.248], [7.281, 3.342, 10.004], [12.909, 5.117, 13.87], [0.595, 10.163, 8.103], [4.235, 8.719, 8.243], [6.653, 11.247, 13.756]], "Te": [[6.238, 3.649, 1.93], [7.049, 4.864, 14.204], [3.84, 1.776, 7.454], [9.394, 4.619, 4.66], [6.983, 7.216, 6.018], [7.278, 13.018, 11.954], [14.062, 11.894, 11.652], [12.08, 13.108, 7.667], [14.78, 13.225, 13.974], [3.839, 9.836, 5.929], [6.323, 9.801, 9.37], [4.282, 6.402, 14.767], [8.572, 1.177, 1.543], [9.773, 12.564, 4.011], [13.286, 5.842, 5.693], [4.194, 6.655, 11.282], [9.017, 1.478, 10.719], [0.857, 12.73, 7.854], [13.97, 9.162, 15.202], [7.058, 0.08, 4.045], [11.224, 3.934, 9.188], [12.323, 1.65, 3.601], [1.404, 0.732, 6.575], [10.84, 2.562, 5.766], [4.446, 6.04, 8.255], [15.022, 12.579, 4.529], [9.874, 10.586, 6.041], [10.347, 12.685, 14.888], [2.166, 9.05, 9.893], [2.533, 3.642, 13.333], [3.32, 13.001, 0.059], [14.204, 7.157, 9.453], [11.773, 6.994, 2.102], [10.903, 14.799, 1.282], [12.713, 0.331, 8.342], [12.401, 9.602, 5.029], [0.902, 8.642, 6.02], [1.606, 5.158, 5.18], [9.403, 3.436, 13.198], [13.468, 9.826, 8.975], [3.457, 12.876, 8.822], [0.908, 5.333, 11.768], [11.433, 7.012, 12.775], [15.051, 9.464, 12.549], [13.929, 3.802, 11.854], [7.495, 11.573, 0.906], [5.685, 2.523, 4.425], [14.238, 8.235, 2.907], [11.481, 3.569, 0.121], [13.447, 3.879, 2.323], [8.103, 6.606, 1.482], [8.524, 0.257, 8.14], [5.111, 13.964, 2.163], [7.1, 0.263, 14.842], [7.446, 8.722, 13.336], [8.4, 8.355, 3.812], [7.887, 5.928, 10.378], [1.913, 9.168, 2.632], [1.091, 0.3, 2.11], [1.387, 9.617, 15.225], [3.426, 15.052, 13.556], [5.292, 10.043, 1.737], [9.482, 13.06, 8.803], [6.293, 11.26, 6.03], [10.473, 9.397, 1.432], [15.119, 3.047, 6.259], [13.657, 12.593, 2.084], [5.081, 3.07, 11.352], [0.648, 0.515, 10.734], [4.441, 5.591, 5.374], [5.102, 13.645, 6.764], [2.136, 11.904, 3.522], [13.224, 0.05, 11.029], [10.263, 7.776, 7.614], [10.043, 13.148, 12.098], [2.841, 6.024, 1.756], [0.238, 3.922, 8.847], [14.933, 5.933, 0.041], [6.942, 3.04, 7.471], [2.225, 3.007, 1.945], [4.552, 1.983, 0.447], [14.574, 1.361, 14.821], [4.223, 0.78, 10.062], [3.076, 15.003, 3.908], [4.135, 10.884, 13.099]]}}, "structure_as_vasp_had_left_it": {"cubic_cell_side_angstrom": 15.336, "positions_angstrom": {"Ge": [[11.682, 11.1, 2.891], [6.248, 8.074, 0.418], [8.674, 5.418, 7.364], [5.35, 9.045, 11.677], [12.295, 6.087, 7.995], [1.424, 6.605, 7.67], [10.255, 5.196, 11.38], [10.928, 7.004, 4.782], [0.727, 3.343, 15.278], [0.902, 15.253, 13.22], [7.306, 3.39, 10.052], [12.907, 4.975, 13.926], [0.592, 10.233, 7.963], [4.26, 8.837, 8.224], [6.688, 11.312, 13.812]], "Te": [[6.176, 3.586, 1.917], [6.986, 4.893, 14.251], [3.859, 1.895, 7.639], [9.416, 4.633, 4.728], [7.014, 7.285, 6.067], [7.272, 13.021, 11.925], [14.036, 11.919, 11.456], [12.043, 13.167, 7.619], [14.781, 13.171, 13.827], [3.905, 9.952, 5.887], [6.294, 9.994, 9.41], [4.37, 6.46, 14.786], [8.472, 1.13, 1.555], [9.821, 12.604, 3.959], [13.339, 5.894, 5.64], [4.125, 6.811, 11.3], [9.063, 1.511, 10.706], [0.837, 12.797, 7.613], [13.928, 9.088, 15.027], [7.083, 0.087, 4.033], [11.255, 3.926, 9.175], [12.142, 1.525, 3.66], [1.398, 0.87, 6.832], [10.898, 2.627, 5.894], [4.487, 6.148, 8.247], [15.061, 12.687, 4.08], [9.981, 10.65, 6.014], [10.38, 12.682, 14.796], [2.143, 9.157, 9.804], [2.605, 3.623, 13.482], [2.808, 13.024, 0.457], [14.317, 7.117, 9.318], [11.736, 6.982, 2.035], [10.838, 14.768, 1.275], [12.723, 0.362, 8.343], [12.481, 9.618, 4.905], [0.986, 8.743, 5.863], [1.63, 5.192, 5.153], [9.41, 3.419, 13.177], [13.487, 9.822, 8.829], [3.327, 13.02, 8.81], [0.911, 5.303, 11.909], [11.545, 6.96, 12.834], [14.937, 9.433, 12.383], [13.976, 3.715, 11.896], [7.539, 11.676, 0.958], [5.713, 2.52, 4.465], [14.201, 8.143, 2.802], [11.435, 3.428, 0.128], [13.384, 3.691, 2.344], [8.082, 6.531, 1.545], [8.502, 0.32, 8.112], [4.826, 13.93, 2.243], [7.038, 0.266, 14.776], [7.493, 8.779, 13.39], [8.438, 8.359, 3.837], [7.934, 5.983, 10.434], [2.073, 8.814, 2.329], [0.887, 0.352, 2.71], [1.373, 9.4, 14.951], [3.433, 14.851, 13.665], [5.384, 10.105, 1.826], [9.446, 13.097, 8.752], [6.383, 11.358, 6.216], [10.413, 9.376, 1.332], [15.123, 3.165, 6.352], [13.541, 12.546, 1.758], [5.169, 3.137, 11.51], [0.737, 0.533, 10.718], [4.471, 5.665, 5.397], [5.151, 13.75, 6.883], [2.097, 11.582, 3.267], [13.313, 15.314, 11.016], [10.324, 7.802, 7.567], [10.05, 13.164, 12.002], [2.976, 5.93, 1.79], [0.331, 4.068, 8.954], [14.901, 5.728, 0.16], [6.932, 3.094, 7.514], [2.195, 2.848, 2.092], [4.498, 1.832, 0.454], [14.624, 1.215, 14.835], [4.233, 0.859, 10.241], [3.037, 14.992, 4.236], [4.161, 10.88, 13.175]]}}, "notes_on_the_results": {"why_null": "Values of youngs_modulus_gpa, bulk_modulus_gpa and shear_modulus_gpa that aren't known to be sound are left out."}, "run_times": ["melt and quench on a learned NEP in LAMMPS, and an anneal on PET-MAD-S 1.6, 6 runs (100 atoms): 1,065 to 1,109 s each on 4 vCPUs (AMD EPYC).", "r²SCAN+rVV10 relaxation in our DFT code, 6 runs (100 atoms): 65 to 520 s each on 8 vCPUs (AMD EPYC, Intel Xeon).", "r²SCAN optical spectrum and HSE06 levels in our DFT code, 6 runs (100 atoms): 127 to 202 s each on 16 vCPUs (AMD EPYC, Intel Xeon)."]}